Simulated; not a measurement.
{"title": "Co-reactant's ligand exchange, on hydroxylated monoclinic HfO₂(-111), with 2.3 terminal OH and 2.3 bridging OH per nm²: first SiH₂(NEt₂)₂ binds at O–H and loses NEt₂ as HNEt₂; and in this step H₂O replaces the grafted group's NEt₂ with OH, releasing HNEt₂", "sort": "co-reactant's ligand exchange", "process": "Steps of this sort occur in a co-reactant's half-cycle of atomic layer deposition. These molecules and this surface are one of many combinations that were calculated for comparison, and need not be a working process.", "equation": "O–SiH₂(NEt₂)* + H₂O → O–SiH₂(OH)* + HNEt₂", "notation": "A star marks what is bound to the surface. The atoms before a grafted atom count the surface's hydrogens that its ligands have taken, and it may be bonded to more. NEt₂ is diethylamido.", "surface": "hydroxylated monoclinic HfO₂(-111), with 2.3 terminal OH and 2.3 bridging OH per nm², carrying the product of O–H* + SiH₂(NEt₂)₂ → O–SiH₂(NEt₂)* + HNEt₂. Its Si atom is bonded to one O of the face's own", "molecules": ["SiH₂(NEt₂)₂, bis(diethylamino)silane (BDEAS)", "H₂O, water", "HNEt₂, diethylamine"], "series": [{"series": "on several surfaces: first SiH₂(NEt₂)₂ binds at X–H and loses NEt₂ as HNEt₂; and in this step H₂O replaces the grafted group's NEt₂ with OH, releasing HNEt₂", "what_changes": "the surface", "here": "hydroxylated monoclinic HfO₂(-111), with 2.3 terminal OH and 2.3 bridging OH per nm²"}, {"series": "on hydroxylated monoclinic HfO₂(-111), with 2.3 terminal OH and 2.3 bridging OH per nm²: first SiH₂L₂ binds at O–H and loses L as HL; and in this step H₂O replaces the grafted group's L with OH, releasing HL", "what_changes": "the ligand L", "here": "NEt₂"}], "method": {"slab": "The slab was cut from the bulk crystal, with 3 trilayers, of which the lowest is held. Water was split on it, at places that were sought with the learned potential PET-MAD and ranked in r²SCAN+rVV10. Its back has the same ending, which is held too. The cell has r²SCAN+rVV10's own lattice constants. A terminal OH can lean over to bridge two Hf at almost no change of energy, so an adsorbate can move it. On the like face of ZrO₂ every OH is bridging. For this record DFT relaxed all but the 45 held atoms of the slab's 143 (Hf₃₆SiC₄H₂₃NO₇₈), in a periodic cell of 11.87 by 12.09 Å at 114° (1.31 nm²) that is 27.5 Å high.", "dft": "Plane-wave PAW DFT in our DFT code, with a cutoff of 540 eV (around which the plane waves fade out), the Γ point alone, Gaussian smearing of 0.01 eV and a dipole correction. Each gas is one molecule in a box, at the same cutoff. Structures were converged on r²SCAN+rVV10's own forces, to 0.03 eV/Å unless a doubt says otherwise, by our optimiser, in which a learned potential only chooses the next point. Each energy is then a single point with a search for lower electronic states, magnetic ones included. The values in HSE06-D3(BJ), rev-vdW-DF2, RPBE and ωB97M-V are such single points on r²SCAN+rVV10's structures, and not those methods' own minima or saddles. RPBE has no dispersion term, so can put a state that dispersion binds, as it does a large adsorbed molecule, far too high.", "search": "Paths were searched with the potential PET-MAD (PET-MAD-S 1.6, learned from r²SCAN without spin), with D3(BJ) added. From 3 choices of reacting atoms it relaxed 196 poses with the bonds half made, tried to climb from 13 of them to saddles, and drove the bonds from 20 other starts, and found 9 paths, repeats included. The choices were of these sorts: at the grafted Si, with the molecule's hydrogen going straight to the NEt₂; at the grafted Si, with the molecule's proton passed on by an OH bonded to two Hf; at the grafted Si, with the molecule's proton passed on by an OH bonded to one Hf. A second learned potential made 125 further searches for saddles and relaxed 200 poses of the adsorbed gas. The path that is given began as the second potential's proposal. 7 of the lowest paths were then tried in DFT. The record gives one that runs downhill from the gas if there is one, and otherwise the lowest, preferring those without side reactions. Each saddle has a negative curvature in DFT, and was followed down on both sides. A lower path, or another reaction altogether, may exist. Any barrier between the gas and the path's start wasn't searched for in DFT.", "zero_point_terms": "They are harmonic, from the vibrations of 15 atoms at and around the reacting bonds, with all the others held. Each is for r²SCAN+rVV10's own states, and needn't suit a method whose value is between others. None is given for a value whose free molecule isn't wholly among those atoms. ", "warnings": "The optimiser's points go through the program's interface for dynamics, which can warn of a trajectory's energy whenever the search jumps to an unrelated structure. A real change of electronic state at a given structure shows against its single point, and is then listed as a doubt."}, "known_errors": ["This sort of step missed our check against measurements. Against 4 measured apparent activation energies, of silanes with silica's OH and of water with Al–CH₃, with zero-point terms added, r²SCAN+rVV10 was off by 0.27 eV on average (31% of their mean size), and too low in 2. On the same structures the error was 0.26 eV (30%) in HSE06-D3(BJ), 0.28 eV (33%) in rev-vdW-DF2, 0.48 eV (56%) in RPBE. Of 5 differences over 0.3 eV between those cases, r²SCAN+rVV10 had the right sign in 3, and was off by 0.45 eV (55%) on average. One reference was measured in supercritical CO₂, and one is our slope through two measured rates. No barrier of a metal precursor, or on a nitride, was checked. As a rough test of energies, one molecule's ligand exchanges in r²SCAN+rVV10 released this share of a whole cycle's measured heat, which includes the film's condensation: 72% for Al₂O₃.", "In 97 random steps of this kind, searched with one potential, a second search with twice the tries found a path more than 0.1 eV lower, or one with no barrier, in 16, where barriers averaged 0.9 eV. Three slower ones hadn't ended, and neither search can find a mechanism that wasn't among its routes.", "On our structures, mostly of non-metals, VASP's single points repeated 133 of r²SCAN+rVV10's barriers to 0.008 eV on average (1% of their mean size), and 159 reaction energies to 0.012 eV (1%). A finer k-mesh moved such values by under 0.01 eV on average (under 1%), and by 0.17 eV at most.", "Energies are electronic ones, extrapolated to no smearing, with no zero-point, thermal or entropy terms and no spin–orbit coupling. They hold for this slab and coverage, and the slab's size wasn't varied for this case."], "doubts": ["Some of these results are doubtful; see the notes after them."], "reacting_bonds": {"site_and_mechanism": "at the grafted Si, with the molecule's hydrogen going straight to the NEt₂", "bonds_to_form": ["H145–N131", "Si126–O144"], "bonds_to_break": ["O144–H145"], "bonds_free_to_break_or_stay": ["Hf107–N131", "Si126–N131"]}, "outcome": "Three saddles were found on the path. The path's largest rise is from the adsorbed complex to the products apart.", "values": [{"quantity": "barrier", "definition": "The energy of saddle 3 less that of the adsorbed complex. It's the path's largest rise from a minimum to a later saddle. The path itself starts 0.31 eV above the latter, and no barrier between those two was calculated. In RPBE, another of the path's saddles or minima gives a larger value, which is the one given.", "eV": {"r²SCAN+rVV10": 0.88, "HSE06-D3(BJ)": 0.99, "rev-vdW-DF2": 0.67, "RPBE": 0.39, "ωB97M-V": 0.8}, "agreement": "The slab's 4 methods with dispersion span 0.32 eV, or 36% of r²SCAN+rVV10's value.", "zero_point_term_to_add_eV": {"r²SCAN+rVV10": 0.04}}, {"quantity": "saddle's energy from the gas", "definition": "The energy of saddle 3 less that of the reactants apart. It's negative where the saddle lies below the gas's level. In RPBE, another of the path's saddles or minima gives a larger value, which is the one given.", "eV": {"r²SCAN+rVV10": -0.53, "HSE06-D3(BJ)": -0.38, "rev-vdW-DF2": -0.45, "RPBE": -0.07, "ωB97M-V": -0.48}, "agreement": "The slab's 4 methods with dispersion agree on the sign, and span 0.15 eV, or 28% of r²SCAN+rVV10's value. RPBE, without dispersion, has the same sign as r²SCAN+rVV10.", "zero_point_term_to_add_eV": {"r²SCAN+rVV10": 0.15}}, {"quantity": "reverse barrier, out of an earlier well", "definition": "The energy of saddle 1 less that of intermediate 1. It's the largest such rise on the way back from the path's end. Intermediate 1 comes before the step's own change is complete, and from the path's end back to it the largest rise is only 0.09 eV in r²SCAN+rVV10.", "eV": {"r²SCAN+rVV10": 0.44, "HSE06-D3(BJ)": 0.42, "rev-vdW-DF2": 0.41, "RPBE": 0.43, "ωB97M-V": 0.43}, "agreement": "The slab's 4 methods with dispersion span 0.03 eV, or 7% of r²SCAN+rVV10's value.", "zero_point_term_to_add_eV": {"r²SCAN+rVV10": -0.02}}, {"quantity": "largest rise", "definition": "Each method's own largest rise from one state to a later one, between the reactants and the products, among the states that it calculated. In r²SCAN+rVV10 it's from the adsorbed complex to the products apart.", "eV": {"r²SCAN+rVV10": 0.95, "HSE06-D3(BJ)": 1.03, "rev-vdW-DF2": 0.67, "RPBE": 0.39, "ωB97M-V": 0.9}, "agreement": "The slab's 4 methods with dispersion span 0.36 eV, or 38% of r²SCAN+rVV10's value."}, {"quantity": "adsorption energy", "definition": "The energy of the adsorbed complex less that of the reactants apart. It's negative where the gas binds, before it reacts. Only places near the reacting sites were searched.", "eV": {"r²SCAN+rVV10": -1.4, "HSE06-D3(BJ)": -1.36, "rev-vdW-DF2": -1.12, "RPBE": -0.46, "ωB97M-V": -1.28}, "agreement": "The slab's 4 methods with dispersion agree on the sign, and span 0.28 eV, or 20% of r²SCAN+rVV10's value. RPBE, without dispersion, has the same sign as r²SCAN+rVV10.", "zero_point_term_to_add_eV": {"r²SCAN+rVV10": 0.11}}, {"quantity": "reaction energy", "definition": "The energy of the products apart less that of the reactants apart. It's negative where the step releases energy. The surface after was relaxed from this path's end, and may not be in its lowest form.", "eV": {"r²SCAN+rVV10": -0.46, "HSE06-D3(BJ)": -0.33, "rev-vdW-DF2": -0.46, "RPBE": -1.28, "ωB97M-V": -0.38}, "agreement": "The slab's 4 methods with dispersion agree on the sign, and span 0.13 eV, or 28% of r²SCAN+rVV10's value. RPBE, without dispersion, has the same sign as r²SCAN+rVV10."}, {"quantity": "reaction energy to the lowest product found", "definition": "The same equation's energy, to the lowest product of a separate search over sites and conformers, which a learned potential proposed and DFT relaxed. No path to that product was calculated. This case's series take this value. Its route or site, before it relaxed: at the grafted Si, with the molecule's proton passed on by an OH bonded to two Hf. In it Hf107 is bonded to O96, H127, O83, O85, O116, O114 and O109; O116 is bonded to H145, Hf91 and Hf107; Si126 is bonded to H128, O120, H127, O144 and O109; O144 is bonded to H146, Si126 and Hf100; H145 is bonded to O116. It's the lower of the two in r²SCAN+rVV10, but in RPBE the product of the plain reaction energy lies lower.", "eV": {"r²SCAN+rVV10": -0.7, "HSE06-D3(BJ)": -0.62, "rev-vdW-DF2": -0.56, "RPBE": -1.23, "ωB97M-V": -0.52}, "agreement": "The slab's 4 methods with dispersion agree on the sign, and span 0.18 eV, or 26% of r²SCAN+rVV10's value. RPBE, without dispersion, has the same sign as r²SCAN+rVV10."}, {"quantity": "reaction energy before anything leaves", "definition": "The energy of the path's end less that of the reactants apart.", "eV": {"r²SCAN+rVV10": -0.62, "HSE06-D3(BJ)": -0.49, "rev-vdW-DF2": -0.51, "RPBE": -0.27, "ωB97M-V": -0.54}, "agreement": "The slab's 4 methods with dispersion agree on the sign, and span 0.13 eV, or 21% of r²SCAN+rVV10's value. RPBE, without dispersion, has the same sign as r²SCAN+rVV10.", "zero_point_term_to_add_eV": {"r²SCAN+rVV10": 0.17}}, {"quantity": "desorption energy of what leaves", "definition": "The energy of the products apart less that of the path's end. It includes the surface's relaxation afterwards, and no barrier to it was searched for.", "eV": {"r²SCAN+rVV10": 0.17, "HSE06-D3(BJ)": 0.15, "rev-vdW-DF2": 0.05, "RPBE": -1.01, "ωB97M-V": 0.16}, "agreement": "The slab's 4 methods with dispersion agree on the sign, and span 0.12 eV, or 71% of r²SCAN+rVV10's value. RPBE, without dispersion, has the opposite sign to r²SCAN+rVV10."}], "rate_constants": {"about": "log₁₀ of rates in s⁻¹ over one saddle at one site, by harmonic transition-state theory. Each takes its method's energies, and r²SCAN+rVV10's quantum vibrations of the atoms that the zero-point terms cover, with those under 50 cm⁻¹ raised to that. The spread is that of the methods with dispersion. It isn't the whole error, since tunnelling, other paths, anharmonic motion and the other atoms' entropy are left out. None is given where a barrier is too low for the theory, or from a molecule that the method binds by under 3kT. They haven't been checked against measurements, and aren't rates of growth or etching.", "tables": [{"of": "From the gas over saddle 3. It's for a free site and an ideal gas at 1 Torr, and holds while adsorbed molecules mostly desorb again. None is given where they would mostly fill the site. In RPBE another saddle or minimum gives a larger rise, so there the step is probably slower.", "rates": [{"celsius": 300, "log10_per_second": {"r²SCAN+rVV10": null, "HSE06-D3(BJ)": 3.9, "rev-vdW-DF2": 4.6, "RPBE": 2.8, "ωB97M-V": 4.8}}, {"celsius": 400, "log10_per_second": {"r²SCAN+rVV10": 4.7, "HSE06-D3(BJ)": 3.6, "rev-vdW-DF2": 4.1, "RPBE": 2.7, "ωB97M-V": 4.3}, "spread_in_decades": 1.1}]}, {"of": "From the adsorbed complex over saddle 3. The molecule can desorb instead, so this doesn't rank gases by how readily they react. In RPBE another saddle or minimum gives a larger rise, so there the step is probably slower. ", "rates": [{"celsius": 100, "log10_per_second": {"r²SCAN+rVV10": 0.7, "HSE06-D3(BJ)": -0.8, "rev-vdW-DF2": 3.5, "RPBE": 9.8, "ωB97M-V": 1.7}, "spread_in_decades": 4.3}, {"celsius": 200, "log10_per_second": {"r²SCAN+rVV10": 3.4, "HSE06-D3(BJ)": 2.2, "rev-vdW-DF2": 5.6, "RPBE": 10.5, "ωB97M-V": 4.2}, "spread_in_decades": 3.4}, {"celsius": 300, "log10_per_second": {"r²SCAN+rVV10": 5.1, "HSE06-D3(BJ)": 4.1, "rev-vdW-DF2": 6.9, "RPBE": 11.0, "ωB97M-V": 5.8}, "spread_in_decades": 2.8}, {"celsius": 400, "log10_per_second": {"r²SCAN+rVV10": 6.3, "HSE06-D3(BJ)": 5.5, "rev-vdW-DF2": 7.9, "RPBE": 11.4, "ωB97M-V": 6.9}, "spread_in_decades": 2.4}]}, {"of": "Backwards from intermediate 1 over saddle 1.", "rates": [{"celsius": 100, "log10_per_second": {"r²SCAN+rVV10": 7.1, "HSE06-D3(BJ)": 7.3, "rev-vdW-DF2": 7.4, "RPBE": null, "ωB97M-V": 7.1}, "spread_in_decades": 0.3}, {"celsius": 200, "log10_per_second": {"r²SCAN+rVV10": 8.3, "HSE06-D3(BJ)": 8.5, "rev-vdW-DF2": 8.6, "RPBE": null, "ωB97M-V": 8.3}, "spread_in_decades": 0.3}, {"celsius": 300, "log10_per_second": {"r²SCAN+rVV10": 9.1, "HSE06-D3(BJ)": 9.3, "rev-vdW-DF2": 9.3, "RPBE": null, "ωB97M-V": 9.1}, "spread_in_decades": 0.2}, {"celsius": 400, "log10_per_second": {"r²SCAN+rVV10": 9.7, "HSE06-D3(BJ)": 9.8, "rev-vdW-DF2": 9.9, "RPBE": null, "ωB97M-V": 9.7}, "spread_in_decades": 0.2}]}]}, "notes": ["Where two minima follow each other on the path, the saddle between them wasn't located. They can differ in conformation or in bonding."], "states": {"about": "All of these are r²SCAN+rVV10's, unless a key names another method. An atom's number is its place in the cell, and a bonded neighbour is any atom within about 1.3 times the sum of the covalent radii, which at a saddle can be a mere contact. Energies count from the surface before the step, with any arriving gas far away. An imaginary wavenumber is from DFT's curvature along a direction that the optimiser's model gave, so its size is a lower limit. Stiff vibrations are the harmonic ones above 1300 cm⁻¹, of the atoms around the reacting bonds alone. A slab's gap and edges are those of the whole thin slab at its k-points, surface states and underside included, so they aren't the material's own. Where a molecule has no bound empty level, its LUMO is a state of its box. The dipole is the whole cell's, and is positive where its positive end is on top.", "in_order": [{"state": "the surface before the step", "is": "a minimum", "lengths_Å": {"Hf107–N131": 2.62, "Si126–N131": 1.8}, "bonded_neighbours_Å": {"Hf107": "O96 2.07, O83 2.09, O116 2.15, O109 2.15, O85 2.16, O114 2.21, N131 2.62", "Si126": "H127 1.49, H128 1.50, O120 1.62, N131 1.80", "N131": "C132 1.50, C130 1.51, Si126 1.80, Hf107 2.62"}, "bader_charges_e": {"Hf107": 2.73, "Si126": 3.04, "N131": -1.48}, "gap_eV": {"r²SCAN+rVV10": 4.7, "HSE06-D3(BJ)": 5.76}, "band_edges_from_the_vacuum_eV": {"r²SCAN+rVV10": {"highest_filled": -6.49, "lowest_empty": -1.8}, "HSE06-D3(BJ)": {"highest_filled": -7.17, "lowest_empty": -1.4}}, "dipole_e_Å": 0.26}, {"state": "the arriving gas", "is": "a molecule of H₂O", "lengths_Å": {"O144–H145": 0.96}, "stiff_vibrations_per_cm": [1642, 3811, 3913], "bonded_neighbours_Å": {"O144": "H145 0.96, H146 0.96", "H145": "O144 0.96"}, "bader_charges_e": {"O144": -1.13, "H145": 0.57}, "homo_lumo_gap_eV": {"r²SCAN+rVV10": 7.22, "HSE06-D3(BJ)": 7.97}}, {"state": "the adsorbed complex", "is": "a minimum off the path, the lowest that was found with the gas whole, which may lie at another site", "energy_eV": -1.4, "lengths_Å": {"O144–H145": 0.97, "O144–Hf108": 2.24, "H146–O122": 1.58}, "bonded_neighbours_Å": {"Hf108": "O95 2.06, O82 2.07, O87 2.13, O115 2.15, O110 2.18, O144 2.24, O113 2.26", "O122": "H125 0.96, Hf99 2.08", "O144": "H145 0.97, H146 1.02, Hf108 2.24", "H145": "O144 0.97", "H146": "O144 1.02"}, "bader_charges_e": {"Hf108": 2.76, "O122": -1.25, "O144": -1.25, "H145": 0.6, "H146": 0.66, "sum over the atoms from the gas": 0.02}, "gap_eV": {"r²SCAN+rVV10": 4.17, "HSE06-D3(BJ)": 5.14}, "dipole_e_Å": 0.2, "other_bonds_since_the_reactants": "Hf100–H128, Hf108–O144 and O109–Si126 formed"}, {"state": "the path's start", "is": "a minimum", "energy_eV": -1.1, "lengths_Å": {"H145–N131": 5.5, "Si126–O144": 4.78, "O144–H145": 0.97, "Hf107–N131": 2.61, "Si126–N131": 1.8}, "other_bonds_since_the_reactants": "Hf106–O144 formed"}, {"state": "saddle 1", "is": "a saddle", "energy_eV": -0.61, "lengths_Å": {"H145–N131": 5.12, "Si126–O144": 4.02, "O144–H145": 0.96, "Hf107–N131": 2.66, "Si126–N131": 1.8}, "angles_deg": {"O144–H145–N131": 99, "Hf107–N131–H145": 100, "Si126–N131–H145": 33, "H145–O144–Si126": 66, "N131–Si126–O144": 130}, "imaginary_wavenumber_per_cm": 81, "bonded_neighbours_Å": {"Hf107": "O96 2.07, O83 2.08, O116 2.15, O109 2.15, O85 2.16, O114 2.21, N131 2.66", "Si126": "H128 1.49, H127 1.49, O120 1.62, N131 1.80", "N131": "C132 1.50, C130 1.50, Si126 1.80, Hf107 2.66", "O144": "H145 0.96, H146 0.99", "H145": "O144 0.96"}, "bader_charges_e": {"Hf107": 2.73, "Si126": 3.04, "N131": -1.48, "O144": -1.24, "H145": 0.57}, "gap_eV": {"r²SCAN+rVV10": 4.68, "HSE06-D3(BJ)": 5.74}, "dipole_e_Å": 0.43}, {"state": "intermediate 1", "is": "a minimum", "energy_eV": -1.05, "lengths_Å": {"H145–N131": 3.74, "Si126–O144": 3.64, "O144–H145": 0.96, "Hf107–N131": 2.95, "Si126–N131": 1.77}, "bonded_neighbours_Å": {"Hf107": "O83 2.05, O96 2.07, O85 2.14, O109 2.15, O116 2.15, O114 2.21", "Si126": "H128 1.47, H127 1.49, O120 1.61, N131 1.77", "N131": "C132 1.49, C130 1.49, Si126 1.77", "O144": "H145 0.96, H146 1.01, Hf100 2.28", "H145": "O144 0.96"}, "bader_charges_e": {"Hf107": 2.73, "Si126": 3.05, "N131": -1.49, "O144": -1.25, "H145": 0.59}, "gap_eV": {"r²SCAN+rVV10": 4.35, "HSE06-D3(BJ)": 5.36}, "dipole_e_Å": 0.33, "other_bonds_since_the_reactants": "Hf100–O144 formed"}, {"state": "intermediate 2", "is": "a minimum", "energy_eV": -0.95, "lengths_Å": {"H145–N131": 2.14, "Si126–O144": 3.44, "O144–H145": 0.98, "Hf107–N131": 3.88, "Si126–N131": 1.75}, "other_bonds_since_the_reactants": "Hf100–O144 formed"}, {"state": "saddle 2", "is": "a saddle", "energy_eV": -0.7, "lengths_Å": {"H145–N131": 1.18, "Si126–O144": 3.37, "O144–H145": 1.35, "Hf107–N131": 4.32, "Si126–N131": 1.82}, "angles_deg": {"O144–H145–N131": 168, "Hf107–N131–H145": 70, "Si126–N131–H145": 104, "H145–O144–Si126": 35, "N131–Si126–O144": 47}, "imaginary_wavenumber_per_cm": 85, "bonded_neighbours_Å": {"Hf107": "O83 1.98, O96 2.05, O109 2.11, O85 2.12, O116 2.14, O114 2.24", "Si126": "H128 1.48, H127 1.49, O120 1.59, N131 1.82", "N131": "H145 1.18, C132 1.49, C130 1.49, Si126 1.82", "O144": "H146 0.97, Hf100 2.10", "H145": "N131 1.18"}, "bader_charges_e": {"Hf107": 2.71, "Si126": 3.04, "N131": -1.42, "O144": -1.28, "H145": 0.56}, "gap_eV": {"r²SCAN+rVV10": 4.8, "HSE06-D3(BJ)": 5.86}, "dipole_e_Å": 0.8, "other_bonds_since_the_reactants": "Hf100–O144 formed"}, {"state": "intermediate 3", "is": "a minimum", "energy_eV": -0.71, "lengths_Å": {"H145–N131": 1.07, "Si126–O144": 3.25, "O144–H145": 1.66, "Hf107–N131": 3.94, "Si126–N131": 1.85}, "other_bonds_since_the_reactants": "Hf100–O144 formed"}, {"state": "saddle 3", "is": "a saddle", "energy_eV": -0.53, "lengths_Å": {"H145–N131": 1.03, "Si126–O144": 2.39, "O144–H145": 2.08, "Hf107–N131": 3.71, "Si126–N131": 1.88}, "angles_deg": {"O144–H145–N131": 106, "Hf107–N131–H145": 44, "Si126–N131–H145": 102, "H145–O144–Si126": 62, "N131–Si126–O144": 73}, "imaginary_wavenumber_per_cm": 111, "bonded_neighbours_Å": {"Hf107": "O83 1.98, O96 2.04, O109 2.08, O85 2.11, O116 2.15, O114 2.24", "Si126": "H128 1.48, H127 1.50, O120 1.60, N131 1.88", "N131": "H145 1.03, C132 1.50, C130 1.50, Si126 1.88", "O144": "H146 0.96, Hf100 2.09", "H145": "N131 1.03"}, "bader_charges_e": {"Hf107": 2.71, "Si126": 3.04, "N131": -1.31, "O144": -1.27, "H145": 0.47}, "gap_eV": {"r²SCAN+rVV10": 4.81, "HSE06-D3(BJ)": 5.9}, "dipole_e_Å": 0.69, "other_bonds_since_the_reactants": "Hf100–O144 formed"}, {"state": "the path's end", "is": "a minimum", "energy_eV": -0.62, "lengths_Å": {"H145–N131": 1.03, "Si126–O144": 1.9, "O144–H145": 2.24, "Hf107–N131": 3.66, "Si126–N131": 1.95}, "bonded_neighbours_Å": {"Hf107": "O83 1.98, O96 2.04, O109 2.08, O85 2.11, O116 2.16, O114 2.23", "Si126": "H128 1.50, H127 1.52, O120 1.64, O144 1.90, N131 1.95", "N131": "H145 1.03, C132 1.49, C130 1.50, Si126 1.95", "O144": "H146 0.96, Si126 1.90, Hf100 2.20", "H145": "N131 1.03"}, "bader_charges_e": {"Hf107": 2.71, "Si126": 3.08, "N131": -1.25, "O144": -1.38, "H145": 0.44}, "gap_eV": {"r²SCAN+rVV10": 4.23, "HSE06-D3(BJ)": 5.2}, "dipole_e_Å": 0.46, "other_bonds_since_the_reactants": "Hf100–O144 formed"}, {"state": "the surface after the step", "is": "a minimum", "lengths_Å": {"Si126–O144": 1.7}, "stiff_vibrations_per_cm": [2188, 2205, 3809], "bonded_neighbours_Å": {"Hf107": "O83 1.99, O96 2.04, O109 2.12, O116 2.12, O85 2.14, O114 2.22", "Si126": "H127 1.48, H128 1.49, O120 1.61, O144 1.70", "O144": "H146 0.96, Si126 1.70, Hf100 2.30"}, "bader_charges_e": {"Hf107": 2.73, "Si126": 3.09, "O144": -1.43}, "gap_eV": {"r²SCAN+rVV10": 4.84, "HSE06-D3(BJ)": 5.96}, "band_edges_from_the_vacuum_eV": {"r²SCAN+rVV10": {"highest_filled": -6.88, "lowest_empty": -2.03}, "HSE06-D3(BJ)": {"highest_filled": -7.6, "lowest_empty": -1.64}}, "dipole_e_Å": 0.11, "other_bonds_since_the_reactants": "Hf100–O144 formed"}, {"state": "the leaving gas", "is": "a molecule of C₄H₁₁N", "lengths_Å": {"H145–N131": 1.02}, "bonded_neighbours_Å": {"N131": "H145 1.02, C132 1.45, C130 1.45", "H145": "N131 1.02"}, "bader_charges_e": {"N131": -1.04, "H145": 0.33}, "homo_lumo_gap_eV": {"r²SCAN+rVV10": 5.15, "HSE06-D3(BJ)": 5.58}}]}, "structures": {"about": "Positions in Å of the reacting groups and the atoms that hold them, with the vacuum along +z. The slab is periodic in its plane, so two bonded atoms may be printed a cell apart. The minima and saddles are r²SCAN+rVV10's.", "the path's start": "O83 0.39 9.93 13.62; O85 -2.39 10.90 13.92; O96 0.66 12.43 14.83; Hf100 -1.12 6.89 14.78; Hf106 -1.24 3.46 15.16; Hf107 -0.63 10.85 15.18; O109 -1.53 8.89 15.20; O114 -1.67 12.74 15.53; O116 1.13 10.06 16.11; O120 -3.65 8.71 16.71; Si126 -2.29 8.76 17.59; H127 -2.66 8.49 19.01; H128 -1.24 7.72 17.34; C129 -3.35 11.32 19.24; C130 -2.68 11.41 17.88; N131 -1.59 10.42 17.58; C132 -0.51 10.48 18.61; C133 0.05 11.88 18.83; H134 -3.90 10.38 19.37; H135 -2.64 11.41 20.07; H136 -4.07 12.14 19.32; H137 -3.44 11.30 17.11; H138 -2.26 12.41 17.74; H139 -0.89 10.09 19.56; H140 0.29 9.81 18.28; H141 -0.67 12.54 19.30; H142 0.39 12.33 17.89; H143 0.92 11.82 19.48; O144 -1.02 4.16 17.37; H145 -1.62 4.93 17.36; H146 -0.11 4.54 17.39", "saddle 1": "O83 0.39 9.94 13.62; O85 -2.39 10.91 13.94; O96 0.65 12.43 14.83; Hf100 -1.11 6.85 14.84; Hf106 -1.26 3.48 15.08; Hf107 -0.64 10.85 15.19; O109 -1.52 8.88 15.24; O114 -1.69 12.76 15.53; O116 1.12 10.06 16.13; O120 -3.67 8.80 16.75; Si126 -2.38 8.90 17.71; H127 -2.84 8.71 19.12; H128 -1.30 7.90 17.54; C129 -3.36 11.55 19.29; C130 -2.72 11.57 17.91; N131 -1.66 10.54 17.63; C132 -0.56 10.62 18.64; C133 0.03 12.01 18.80; H134 -3.93 10.65 19.48; H135 -2.63 11.66 20.09; H136 -4.04 12.40 19.35; H137 -3.51 11.44 17.17; H138 -2.29 12.55 17.71; H139 -0.92 10.26 19.61; H140 0.22 9.93 18.31; H141 -0.68 12.70 19.26; H142 0.37 12.42 17.85; H143 0.90 11.96 19.45; O144 -0.62 5.30 17.44; H145 -0.90 5.53 18.33; H146 0.37 5.27 17.43", "saddle 2": "O83 0.41 9.96 13.55; O85 -2.42 10.92 13.91; O96 0.65 12.45 14.76; Hf100 -1.13 6.90 15.00; Hf106 -1.28 3.47 15.04; Hf107 -0.60 10.85 15.00; O109 -1.56 9.00 15.35; O114 -1.69 12.71 15.59; O116 1.09 10.07 16.07; O120 -3.81 8.81 16.82; Si126 -3.41 8.52 18.33; H127 -4.04 9.46 19.29; H128 -3.67 7.12 18.75; C129 -1.37 11.06 19.53; C130 -1.14 10.10 18.38; N131 -1.62 8.70 18.60; C132 -1.17 8.11 19.90; C133 0.35 8.11 20.04; H134 -2.41 11.11 19.82; H135 -0.77 10.79 20.41; H136 -1.06 12.05 19.21; H137 -1.70 10.46 17.51; H138 -0.09 10.05 18.10; H139 -1.64 8.65 20.73; H140 -1.54 7.09 19.91; H141 0.76 9.11 20.11; H142 0.81 7.60 19.19; H143 0.62 7.57 20.95; O144 -0.72 6.93 17.06; H145 -1.13 7.96 17.83; H146 0.08 6.43 17.29", "saddle 3": "O83 0.43 9.94 13.54; O85 -2.43 10.93 13.90; O96 0.66 12.46 14.74; Hf100 -1.14 6.90 15.03; Hf106 -1.28 3.45 15.04; Hf107 -0.60 10.88 14.95; O109 -1.51 9.04 15.33; O114 -1.68 12.74 15.56; O116 1.05 10.09 16.09; O120 -3.71 8.74 16.80; Si126 -2.94 8.55 18.19; H127 -3.59 9.51 19.13; H128 -3.01 7.27 18.93; C129 -1.54 11.51 19.59; C130 -1.29 10.85 18.25; N131 -1.23 9.34 18.27; C132 -0.40 8.77 19.37; C133 1.06 9.20 19.29; H134 -2.44 11.14 20.06; H135 -0.70 11.38 20.27; H136 -1.66 12.58 19.41; H137 -2.09 11.12 17.55; H138 -0.34 11.20 17.83; H139 -0.86 9.06 20.32; H140 -0.47 7.69 19.26; H141 1.18 10.28 19.39; H142 1.48 8.90 18.33; H143 1.62 8.72 20.09; O144 -1.41 7.07 17.09; H145 -0.80 9.04 17.39; H146 -1.64 6.21 17.46", "the path's end": "O83 0.44 9.95 13.54; O85 -2.43 10.93 13.91; O96 0.66 12.46 14.73; Hf100 -1.14 6.90 14.97; Hf106 -1.27 3.45 15.04; Hf107 -0.60 10.88 14.95; O109 -1.49 9.02 15.28; O114 -1.68 12.74 15.56; O116 1.06 10.08 16.08; O120 -3.66 8.68 16.76; Si126 -2.71 8.35 18.05; H127 -3.28 9.39 18.98; H128 -3.03 7.17 18.93; C129 -1.39 11.34 19.65; C130 -1.14 10.76 18.28; N131 -1.00 9.26 18.22; C132 -0.18 8.68 19.32; C133 1.26 9.15 19.30; H134 -2.27 10.89 20.12; H135 -0.53 11.23 20.31; H136 -1.58 12.41 19.53; H137 -1.98 11.01 17.62; H138 -0.22 11.19 17.86; H139 -0.67 8.91 20.26; H140 -0.22 7.60 19.17; H141 1.35 10.23 19.41; H142 1.74 8.87 18.36; H143 1.81 8.68 20.11; O144 -1.60 7.12 17.11; H145 -0.50 9.06 17.35; H146 -1.90 6.24 17.38"}, "notes_on_the_results": {"doubts": ["At the path's end what is to leave is still bonded to an overfull atom (Si126–N131). No sound way on from there was found, so a higher saddle may follow.", "In the adsorbed complex, from which the barrier counts, the gas is bonded to Hf108 and not to the reacting site. By the saddle that hold has given way to Hf100–O144, and the value includes that change."]}, "run_times": ["search for the lowest product with the learned potential PET-MAD and D3(BJ), 2 runs (146 to 159 atoms): 612 to 1,012 s each on 16 vCPUs (AMD EPYC).", "first guesses at the step's saddles with the learned potential PET-MAD and D3(BJ), 2 runs (146 to 159 atoms): 551 to 726 s each on 16 vCPUs (AMD EPYC, Intel Xeon).", "relaxations with a learned potential, and not DFT, 3 runs (130 to 146 atoms): 34 to 54 s each on one shared H100.", "checks of the proposed structures with the learned potential PET-MAD and D3(BJ), 3 runs (146 to 159 atoms): 88 to 542 s each on 8 vCPUs (AMD EPYC, Intel Xeon).", "r²SCAN+rVV10 relaxation in our DFT code, with the learned potential PET-MAD choosing the steps, 15 runs (126 to 146 atoms): 44 to 263 s each on 16 vCPUs (AMD EPYC, Intel Xeon).", "r²SCAN+rVV10 single point in our DFT code, with a search for lower electronic states, 23 runs (126 to 146 atoms): 99 to 462 s each on 16 vCPUs (AMD EPYC, AMD EPYC 9755, Intel Xeon, Intel Xeon 6975P-C).", "r²SCAN+rVV10 relaxation of a molecule in our DFT code, with the learned potential PET-MAD choosing the steps (33 atoms): 34 s on 16 vCPUs (AMD EPYC).", "r²SCAN+rVV10 single point of a molecule in our DFT code, with a search for lower electronic states (33 atoms): 33 s on 16 vCPUs (AMD EPYC).", "search for the step's paths with the learned potential PET-MAD and D3(BJ) (146 atoms): 5,820 s on 16 vCPUs (Intel Xeon).", "searches for saddles and their ends with a learned potential, and not DFT, 3 runs (146 atoms): 11 to 357 s each on one shared H100.", "turning groups about their bonds, with no energies: 4 s on 4 vCPUs (AMD EPYC).", "r²SCAN+rVV10 relaxation of a molecule in our DFT code, with the learned potential PET-MAD choosing the steps, 3 runs (3 to 16 atoms): 12 to 52 s each on 8 vCPUs (AMD EPYC, Intel Xeon).", "r²SCAN+rVV10 single point of a molecule in our DFT code, with a search for lower electronic states, 3 runs (3 to 16 atoms): 15 to 170 s each on 8 vCPUs (AMD EPYC, Intel Xeon).", "r²SCAN+rVV10 search for saddles and their ends in our DFT code, with the learned potential PET-MAD choosing the steps, 2 runs (146 atoms): 2,285 to 3,024 s each on 16 vCPUs (AMD EPYC).", "rev-vdW-DF2 single point in our DFT code, with a search for lower electronic states, 3 runs (130 to 146 atoms): 85 to 234 s each on 16 vCPUs (Intel Xeon).", "RPBE single point in our DFT code, with a search for lower electronic states, 3 runs (130 to 146 atoms): 40 to 118 s each on 16 vCPUs (AMD EPYC, Intel Xeon).", "HSE06-D3(BJ) single point in our DFT code, with a search for lower electronic states, 2 runs (130 to 146 atoms): 22 to 25 s each on one H100.", "ωB97M-V single point in our DFT code, with a search for lower electronic states, 2 runs (130 to 146 atoms): 59 to 64 s each on one H100.", "rev-vdW-DF2 single point of a molecule in our DFT code, with a search for lower electronic states, 2 runs (3 to 16 atoms): 11 to 53 s each on 8 vCPUs (AMD EPYC).", "RPBE single point of a molecule in our DFT code, with a search for lower electronic states, 2 runs (3 to 16 atoms): 6 to 22 s each on 8 vCPUs (AMD EPYC, Intel Xeon).", "HSE06-D3(BJ) single point of a molecule in our DFT code, with a search for lower electronic states, 2 runs (3 to 16 atoms): 12 to 25 s each on 8 vCPUs (AMD EPYC).", "ωB97M-V single point of a molecule in our DFT code, with a search for lower electronic states, 2 runs (3 to 16 atoms): 34 to 61 s each on 8 vCPUs (AMD EPYC).", "HSE06-D3(BJ) single point in our DFT code, with a search for lower electronic states (143 atoms): 1,055 s on 16 vCPUs (Intel Xeon).", "ωB97M-V single point in our DFT code, with a search for lower electronic states (143 atoms): 4,217 s on 16 vCPUs (Intel Xeon).", "rev-vdW-DF2 single points on 6 structures in our DFT code, with a search for lower electronic states (146 atoms): 389 s on 16 vCPUs (AMD EPYC).", "RPBE single points on 6 structures in our DFT code, with a search for lower electronic states (146 atoms): 429 s on 16 vCPUs (Intel Xeon).", "HSE06-D3(BJ) single points on 6 structures in our DFT code, with a search for lower electronic states (146 atoms): 136 s on one H100.", "ωB97M-V single points on 6 structures in our DFT code, with a search for lower electronic states (146 atoms): 21,323 s on 16 vCPUs (Intel Xeon).", "r²SCAN+rVV10 force constants by finite differences in our DFT code, 8 runs (130 to 146 atoms): 951 to 3,223 s each on 16 vCPUs (AMD EPYC, Intel Xeon).", "r²SCAN+rVV10 force constants by finite differences in our DFT code, 2 runs (3 to 16 atoms): 35 to 371 s each on 8 vCPUs (AMD EPYC)."]}